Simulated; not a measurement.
{"formula": "Rb2Li2P2Se6", "space_group": "C2/m", "property": "band gap", "method": {"name": "HSE06, without phonons or spin–orbit coupling, but for the values that name the coupling", "program": "dft", "known_error": "In our tests on 150 semiconductors to which it gave 1 to 4 eV, HSE06 missed the measured gap by 0.3 eV on average, and was up to about 1 eV too narrow in ionic ones."}, "notes": ["Coordinates of k are in the reciprocal axes of the conventional cell."], "structure": {"cell": {"a": 12.624, "b": 7.436, "c": 7.36, "beta": 97.92}, "sites": [["Rb", "4i", 0.159, 0, 0.3494], ["Li", "4g", 0, 0.3091, 0], ["P", "4i", 0.4799, 0, 0.345], ["Se", "4i", 0.369, 0, 0.7698], ["Se", "8j", 0.1079, 0.2519, 0.7315]], "relaxed_in": "r²SCAN+rVV10", "starting_structure": "a calculated one from the Alexandria database"}, "values": {"band_gap_eV": 2.27, "gap_type": "indirect", "valence_top_at": "Γ", "conduction_bottom_at": "zone-boundary point k = (0, 0, 0.5)", "least_direct_gap_eV": 2.31, "least_direct_gap_at": "Γ", "band_gap_with_spin_orbit_eV": 2.26}, "ground_state": {"method": "r²SCAN+rVV10", "program": "dft", "energy_above_hull_meV_per_atom": 39, "band_gap_eV": 1.65, "magnetic_order": "none"}, "notes_on_the_results": {"notes": ["The gap with spin–orbit coupling is HSE06's, less the 0.01 eV that the coupling takes from the gap in r²SCAN on this structure."]}, "run_times": {"this_property": ["HSE06 single point with band energies (12 atoms, 30 k-points, bands at 5 k-points): 27 s on 16 vCPUs (Intel Xeon).", "r²SCAN single point, 2 runs (12 atoms): 15 s (30 k-points) and 26 s (5×5×5 k-mesh) on 4 vCPUs (Intel Xeon).", "r²SCAN single point with band energies (12 atoms, 30 k-points, bands at 75 k-points): 16 s on 16 vCPUs (Intel Xeon).", "r²SCAN single point with band energies, 2 runs (12 atoms, 30 k-points): 16 s (bands at 17 k-points) and 19 s (bands at 24 k-points) on 4 vCPUs (Intel Xeon).", "r²SCAN+SOC single point with band energies (12 atoms, 30 k-points, with a search for the band edges over many further k-points): 28 s on 16 vCPUs (Intel Xeon).", "Together these used 24 vCPU-minutes.", "Of these, the runs added for a study of the band edges with spin–orbit coupling (methods run: r²SCAN, r²SCAN+SOC) used 17 vCPU-minutes.", "A calculation may also rest on runs that weren't added for it."]}}